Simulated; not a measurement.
{"formula": "Tl2Cr2GeSe6", "space_group": "C2/m", "property": "effective masses", "method": {"name": "r²SCAN+rVV10 without spin–orbit coupling or phonons, as the bare bands' conductivity masses, averaged over each edge's carriers at 300 K", "program": "The DFT code and BoltzTraP2 26.3.1", "known_error": "We have no test on magnets, whose masses depend strongly on the functional."}, "notes": ["A carrier's mass is the harmonic mean over directions.", "The distance to the next band is the least at one k-point, among the states within 0.1 eV of the edge.", "Spin–orbit coupling on its heavy atoms can change the masses markedly.", "The moments are held in their order, which a real crystal may have lost at 300 K. Another order, even of nearly the same energy, can halve or double a heavy mass.", "The remaining notes are on the crystal's structure and ground state.", "r²SCAN+rVV10 can choose the wrong magnetic order, or give one to a crystal that really has none."], "caution": "Some of these results are doubtful; see the notes after them.", "structure": {"cell": {"a": 6.41, "b": 11.07, "c": 7.954, "beta": 105.38}, "sites": [["Tl", "4g", 0, 0.1667, 0], ["Cr", "4h", 0, 0.332, 0.5], ["Ge", "2c", 0, 0, 0.5], ["Se", "4i", 0.2755, 0, 0.3175], ["Se", "8j", 0.2297, 0.1666, 0.6815]], "relaxed_in": "r²SCAN+rVV10", "starting_structure": "a calculated one from the Alexandria database"}, "values": {"electron_mass_mₑ": 1.4, "electron_masses_by_direction_mₑ": {"at 10° from the normal to the bc plane": 1.0, "along b": 1.7, "at 10° from c": 1.8}, "electron_density_of_states_mass_mₑ": 2.3, "effective_density_of_conduction_states_at_300_K_per_cm3": 8.8e+19, "distance_to_the_next_conduction_band_of_its_spin_eV": 0.09, "hole_mass_mₑ": 0.51, "hole_masses_by_direction_mₑ": {"normal to the ab plane": 0.23, "along a": 0.77, "along b": 8.9}, "hole_density_of_states_mass_mₑ": 1.2, "effective_density_of_valence_states_at_300_K_per_cm3": 3.1e+19, "distance_to_the_next_valence_band_of_its_spin_eV": 0.08}, "ground_state": {"method": "r²SCAN+rVV10", "program": "dft", "energy_above_hull_meV_per_atom": 36, "magnetic_order": "antiferromagnetic"}, "notes_on_the_results": {"notes": ["The gap of these bands, 0.28 eV, is well under HSE06's, 0.50, but HSE06 can overstate the gaps of such compounds, so either may be the nearer.", "The real crystal may be a metal, without these band edges.", "The magnetic cell is twice as large as the crystal's primitive cell. That folds the bands, so the next band can be the same one, brought from another wavevector.", "The remaining notes are on the crystal's structure and ground state.", "The ground state's band edges weren't searched for again with spin–orbit coupling, so its gap with that may be too wide.", "Calculated moments can open a gap as narrow as this crystal's in one that is really a metal, as r²SCAN's do in TaSe₂, though a real gap may also be wider."]}, "run_times": {"this_property": ["r²SCAN+rVV10 single point with band energies, 7 runs (22 atoms, 180 k-points, spin-polarised): from 74 s (bands at 2 k-points) to 7.0 min (bands at 320 k-points) on 16 vCPUs, summing to 21 min.", "BoltzTraP2, band interpolation and Boltzmann transport (22 atoms, 8 bands, 758 irreducible k-points): 29 s on 4 vCPUs (AMD EPYC).", "Together these used 5.6 vCPU-hours."]}}